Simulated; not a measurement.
{"formula": "Rb3PbMg2Cl9", "space_group": "P-3m1", "property": "orbital make-up of the electronic states", "method": {"name": "r²SCAN+rVV10, with Löwdin's projections of the states", "program": "our DFT code", "known_error": "In our tests on 61 crystals, our DFT code and VASP agreed within 0.05 eV on a centre and 1 point on a share nine times in ten, but another choice of orbitals often changes a share by 10 to 60% of itself, and typically moves a centre by 0.1 eV, or by 0.3 for an early metal's d and 0.7 for a metal's p."}, "notes": ["Our DFT code projects the states on free atoms' orbitals, made orthogonal by Löwdin's method, and our own script averages over energy, so counts and shares are approximate.", "A shell's centre is the mean energy of the middle 80% of its filled states, over all its element's atoms, and its marks are the means around their 10% and 90% points. Its count includes its share of the bonds, so a formally empty shell has one too.", "Energies are from the valence-band top, and states are counted down to −17 eV. A shell may have gaps between its marks, so its centre is a mean and needn't be a level. Weight in a distant band can pull a mark far out, and the centre too.", "The shares of the highest filled and the lowest empty state are means over any states that are degenerate with them. Those within 0.3 eV can differ, since a flatter band nearby can outweigh that state.", "The rest of the states lies in shells that aren't named, such as most elements' outer s, or in no orbital, as between the atoms. At the lowest empty state it is so large that the named shells are a poor description. Most metals' empty p shells aren't projected on, so their neighbours' counts and shares take in part of that weight.", "These states are calculated without spin–orbit coupling, which would split Pb 6p and Rb 4p.", "The remaining notes are on the crystal's structure and ground state.", "Without spin–orbit coupling, the gap in r²SCAN+rVV10 of a halide of Tl or Pb is typically about 10% too narrow.", "With spin–orbit coupling a gap in r²SCAN+rVV10 is usually too narrow, so it needn't be nearer the real one than the gap without."], "values": {"filled_shells": {"Rb 4p": {"electrons_per_atom": 6.0, "centre_eV": -9.26, "lower_mark_eV": -9.3, "upper_mark_eV": -9.1}, "Pb 6s": {"electrons_per_atom": 2.0, "centre_eV": -5.47, "lower_mark_eV": -8.2, "upper_mark_eV": -0.1}, "Pb 6p": {"electrons_per_atom": 1.3, "centre_eV": null, "lower_mark_eV": null, "upper_mark_eV": -1.9}, "Cl 3p": {"electrons_per_atom": 5.7, "centre_eV": -1.75, "lower_mark_eV": -3.3, "upper_mark_eV": -0.8}}, "shares_within_0.3_eV_of_the_valence_band_top_percent": {"Cl 3p": 73, "Pb 6s": 24, "the rest": 3}, "shares_within_0.3_eV_of_the_conduction_band_bottom_percent": {"Pb 6p": 59, "Cl 3p": 9, "the rest": 32}, "shares_of_the_highest_filled_state_percent": {"Cl 3p": 74, "Pb 6s": 24, "the rest": 2}, "shares_of_the_lowest_empty_state_percent": {"Pb 6p": 52, "Cl 3p": 2, "the rest": 45}}, "structure": {"cell": {"a": 7.27, "c": 9.103}, "sites": [["Rb", "1a", 0, 0, 0], ["Rb", "2d", "1/3", "2/3", 0.3195], ["Pb", "1b", 0, 0, 0.5], ["Mg", "2d", "1/3", "2/3", 0.8487], ["Cl", "3e", 0.5, 0, 0], ["Cl", "6i", 0.1755, 0.8245, 0.6882]], "relaxed_in": "r²SCAN+rVV10", "starting_structure": "a calculated one from the Alexandria database"}, "ground_state": {"method": "r²SCAN+rVV10", "program": "our DFT code", "energy_above_hull_meV_per_atom": 37, "magnetic_order": "none"}, "notes_on_the_results": {"notes": ["Part of Pb 6p lies far down, among the s bands, which pull its lower mark down to −14.0 eV, and can pull its centre too, which comes out at −5.24 eV, so neither is given as a value.", "The highest energy at which Rb 4p holds most of the states is −9.05 eV, and the next band begins 1.90 eV above that."]}, "run_times": {"this_property": ["Our DFT code, r²SCAN+rVV10 single point with density of states (15 atoms, 48 k-points, 486-point k-mesh for the density of states): 10 s on 16 vCPUs (AMD EPYC)."]}}